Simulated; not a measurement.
{"material": "amorphous Ge₂₇Se₇₃", "nominal_atomic_percent": {"Ge": 27.0, "Se": 73.0}, "how_its_cells_were_made": "A learned potential (a NEP) cooled 6 melts of about 100 atoms (starting temperature 1200 K) at 0.7 K/ps, under 0.3 GPa, and another, PET-MAD, annealed them. VASP, in r²SCAN+rVV10 without spin, then relaxed each glass's atoms and volume at 0 K. The melts were cooled under a load, which was chosen to bring six trial glasses near their measured densities. So fast a quench leaves more disorder than a real glass has, and the composition may really crystallise or unmix.", "cell": "Number 6 of 6. One cell's values scatter about the glass's.", "atoms_in_the_cell": {"Ge": 27, "Se": 73}, "structure": {"method": "A learned potential's quench, last relaxed in r²SCAN+rVV10 by our DFT code.", "cubic_cell_side_angstrom": 14.665, "positions_angstrom": {"Ge": [[8.75, 7.75, 13.03], [5.95, 7.78, 5.93], [4.66, 5.96, 14.38], [0.55, 2.15, 11.99], [14.01, 5.49, 9.0], [6.39, 10.35, 12.57], [10.76, 6.16, 10.21], [11.07, 11.6, 5.38], [4.32, 12.73, 11.24], [4.31, 8.25, 2.66], [9.71, 3.34, 4.45], [3.15, 14.05, 8.75], [10.34, 13.89, 10.35], [2.44, 4.13, 13.35], [6.43, 1.95, 1.1], [13.74, 9.52, 4.29], [2.6, 8.78, 5.0], [7.65, 13.48, 11.45], [12.89, 12.28, 8.46], [13.4, 8.48, 11.07], [0.02, 14.66, 0.38], [14.51, 11.09, 1.14], [6.18, 13.74, 2.18], [11.67, 9.1, 14.21], [13.84, 1.83, 2.68], [7.73, 10.75, 5.52], [10.89, 5.01, 6.79]], "Se": [[13.08, 5.94, 6.83], [6.63, 8.02, 12.05], [1.29, 4.13, 8.94], [2.14, 13.59, 10.9], [4.51, 0.75, 1.79], [3.26, 10.29, 3.28], [7.09, 3.03, 8.28], [14.6, 10.67, 8.87], [5.05, 12.63, 8.98], [12.38, 4.43, 10.33], [0.54, 8.94, 6.07], [9.95, 9.77, 12.72], [5.64, 11.91, 5.47], [2.7, 14.53, 5.17], [11.49, 8.31, 9.65], [1.7, 13.4, 6.95], [10.5, 2.48, 2.38], [11.72, 9.31, 5.5], [12.78, 13.04, 6.22], [12.47, 3.67, 2.0], [10.95, 11.69, 9.67], [6.87, 5.01, 14.34], [14.19, 1.88, 5.06], [6.68, 13.78, 4.53], [5.91, 4.2, 9.8], [7.82, 8.81, 6.91], [10.32, 12.08, 3.19], [9.98, 5.69, 4.69], [7.49, 11.23, 10.68], [8.27, 14.56, 9.43], [9.67, 5.72, 12.27], [8.51, 7.59, 0.72], [1.83, 2.05, 5.23], [2.81, 6.77, 3.74], [9.68, 13.78, 12.64], [0.48, 7.32, 9.99], [12.81, 14.5, 1.82], [6.23, 2.87, 13.57], [7.43, 11.07, 14.61], [4.06, 10.68, 12.4], [3.66, 1.7, 8.64], [2.83, 1.92, 12.6], [12.53, 11.3, 14.51], [10.77, 2.64, 6.47], [14.26, 10.68, 11.21], [4.48, 5.65, 8.38], [1.22, 1.72, 1.48], [6.47, 7.93, 3.59], [8.69, 10.37, 3.34], [5.55, 11.62, 1.26], [0.33, 2.09, 9.55], [4.14, 9.07, 6.78], [13.1, 7.51, 13.19], [3.17, 4.55, 0.91], [13.71, 7.98, 2.42], [9.23, 12.06, 6.76], [5.38, 1.69, 7.09], [14.24, 11.66, 3.45], [13.75, 13.98, 9.85], [10.8, 7.83, 1.38], [1.39, 12.68, 0.26], [0.75, 8.89, 1.11], [11.95, 0.8, 9.69], [6.93, 3.84, 2.5], [0.15, 4.32, 12.87], [9.29, 5.7, 8.42], [13.69, 0.6, 12.97], [5.71, 14.17, 12.56], [4.59, 8.25, 0.32], [5.52, 5.47, 6.34], [3.7, 5.81, 12.22], [7.45, 2.59, 4.46], [8.01, 0.16, 1.13]]}}, "density": {"method": "The volume that VASP's r²SCAN+rVV10 gave after the learned potential's quench.", "known_error": "It was about 4% under the measured density in 32 chalcogenide glasses and films.", "g_per_cm3": 4.07}, "thermal_conductivity": {"method": "Calculated by the harmonic theory of Allen and Feldman, in r²SCAN+rVV10 without spin, by our plane-wave PAW DFT code. That relaxed the cell's atoms again at its volume, to 0.003 eV/Å, and found its force constants by perturbation theory, at 300 eV and Γ. They were interpolated to 4×4×4 wavevectors, with the long-ranged forces of the Born charges. A mode's diffusivity sums its couplings to the others by the heat flux, and we gave that sum's delta function a Gaussian's standard deviation of 0.4 meV, which is four spacings of the lower half of the modes. The modes have Bose–Einstein statistics, and the structure is frozen at every temperature. Anharmonicity, the long free paths of sound waves, any electrons' heat and a film's interfaces are left out.", "known_error": "It usually reads low, and it failed its check on changes. For about 35 chalcogenide glasses and films at room temperature, it gave a median of about 0.75 of the measured value, and 0.6 to 1.15 for eight in ten. Most bulk selenides read about 0.7, as did Ge₂Sb₂Te₅, the best-measured film, while one laboratory's films and two Te-rich glasses mostly read high. It followed the changes among bulk Ge–Ga–Se glasses, but among like tellurides it did worse than assuming none. Other temperatures are unchecked, and many such glasses soften or crystallise below 600 K.", "at_300_k_w_per_m_k": 0.133, "along_x_y_and_z_at_300_k_w_per_m_k": [0.141, 0.127, 0.132], "by_temperature_w_per_m_k": {"100 K": 0.116, "150 K": 0.125, "200 K": 0.129, "250 K": 0.132, "300 K": 0.133, "400 K": 0.135, "500 K": 0.135, "600 K": 0.136}}, "dielectric_response": {"method": "Perturbation theory in r²SCAN+rVV10 by our DFT code, on one shifted k-point, with the ions' part from the harmonic modes at Γ. One soft mode can dominate that part in a cell.", "known_error": "These weren't checked against measurements, and defect levels in a quenched cell's gap can inflate them. In 99 chalcogenide cells the electronic constant was a median 6% above that of a method in VASP, and the static one 9%.", "electronic_dielectric_constant": 5.84, "static_dielectric_constant": 7.47, "mean_born_charges_e": {"Ge": 2.33, "Se": -0.86}}, "run_times": ["r²SCAN+rVV10 relaxation, perturbation theory with a field and Allen–Feldman sums in our DFT code (100 atoms): 1,044 s on 16 vCPUs (AMD EPYC)."]}